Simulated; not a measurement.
{"formula": "K2ZnP2O7", "space_group": "P4_2/mnm", "property": "relaxed structure and formation energy", "method": {"name": "r²SCAN", "program": "dft", "known_error": "On oxides and halides in our tests, it missed measured formation enthalpies by 0.07 eV per atom and volumes by 1% on average. Its competing phases and elements may have used any of our builds. Put on one zero, their energies agreed within 0.13 meV per atom in nine of ten, but about one magnetic run in fifty ended in another state."}, "notes": ["A learned potential took the relaxation's first steps, and DFT finished it. No distortion of lower symmetry was looked for, except any that an order of spins or orbitals brings, so the crystal may be unstable against one.", "The hull is built from a list of measured and predicted phases of these elements, in the same method. Most of those were relaxed by a learned potential and then loosely by DFT, which in a few left the potential's cell as it was.", "A label such as K1 counts that element's sites, in the structure's order.", "The formation energy is relative to bcc K, hcp Zn, black P (measured enthalpies usually start from red P or else from white P, which lies higher) and O₂ molecules.", "Our list of phases has no other structure of this formula, so none was compared.", "The gap in r²SCAN is typically 20 to 30% too narrow, by our tests."], "values": {"formation_energy_eV_per_atom": -2.386, "energy_above_hull_meV_per_atom": 0, "cohesive_energy_eV_per_atom": 4.87, "band_gap_eV": 4.99, "gap_is_direct": true, "least_direct_gap_eV": 4.99, "density_g_per_cm3": 3.02, "volume_Å3_per_atom": 14.57, "magnetic_order": "none", "dimensions_of_bonding": 3, "is_polar": false, "nearest_neighbours_Å": {"P–O": 1.49, "Zn–O": 1.96, "K–O": 2.63}, "neighbours": {"K1 and K2": "8 O at 2.63 to 2.90 Å", "Zn": "4 O at 1.96 Å [ZnO₄ tetrahedron, angles 106 to 116°]", "P": "4 O (1 at 1.49, 2 at 1.54 and 1 at 1.63 Å)", "O1": "2 P at 1.63 Å (139° apart) and 2 K at 2.78 Å", "O2": "1 P at 1.49 Å and 3 K (1 at 2.63 and 2 at 2.82 Å)", "O3": "1 P at 1.54 Å, 1 Zn at 1.96 Å (P–O–Zn 123°) and 2 K at 2.82 and 2.90 Å"}, "shortest_distances_of_other_pairs_Å": {"K–K": 3.32}, "lowest_mixture_of_other_formulas": [{"formula": "KZnPO4", "space_group": "P6_3", "share_of_atoms": 0.583, "formation_energy_eV_per_atom": -2.317, "structure_is_from": "the Materials Project"}, {"formula": "KPO3", "space_group": "P2_1/c", "share_of_atoms": 0.417, "formation_energy_eV_per_atom": -2.45, "structure_is_from": "the Materials Project"}], "energy_above_that_mixture_meV_per_atom": -14}, "measured": ["Measured at an unlisted temperature: a = 7.858 Å and c = 11.322 Å (Shepelev et al., Glass Physics and Chemistry 28, 317, 2002; COD 1532243). The relaxed volume is 0.1% larger. In the measured cell, the relaxed fractional coordinates put every atom within 0.07 Å of its measured place.", "Measured: volume 14.56 Å³/atom (diffraction)."], "structure": {"cell": {"a": 7.861, "c": 11.32}, "sites": [["K", "4f", 0.1493, 0.1493, 0], ["K", "4g", 0.3154, 0.6846, 0], ["Zn", "4d", 0, 0.5, 0.25], ["P", "8j", 0.3629, 0.3629, 0.217], ["O", "4e", 0, 0, 0.3337], ["O", "8j", 0.3638, 0.3638, 0.349], ["O", "16k", 0.0789, 0.6963, 0.3413]], "relaxed_in": "r²SCAN", "before_relaxation": {"source": "a measured one from the Crystallography Open Database", "space_group": "P4_2/mnm", "cell": {"a": 7.858, "c": 11.322}, "sites": [["K", "4f", 0.149, 0.149, 0], ["K", "4g", 0.3092, 0.6908, 0], ["Zn", "4d", 0, 0.5, 0.25], ["P", "8j", 0.3633, 0.3633, 0.2156], ["O", "4e", 0, 0, 0.3302], ["O", "8j", 0.3632, 0.3632, 0.3455], ["O", "16k", 0.0804, 0.7002, 0.3363]]}}, "notes_on_the_results": {"notes": ["Through its 4 O, Zn shares corners with 4 P. Through its 4 O, P shares corners with 2 Zn and 1 P (P–O–P 139°). That count leaves out K.", "The relaxed crystal is itself among the listed phases, one from the Materials Project, and the Materials Project or the COD lists a sample in its space group.", "No moments survive from a start with parallel spins.", "The band gap is direct, at Γ."]}, "run_times": {"relaxation_and_ground_state": ["The learned potential PET-MAD, first guess at the structure, which DFT may not use (48 atoms): 16 s on 4 vCPUs (Intel Xeon).", "r²SCAN single point, 2 runs (48 atoms): 13 s (18 k-points, spin-polarised) and 19 s (64 k-points) on 16 vCPUs (AMD EPYC).", "r²SCAN relaxation (48 atoms, 18 k-points, 4 steps): 18 s on 16 vCPUs (AMD EPYC).", "r²SCAN single point with band energies, 2 runs (48 atoms, 18 k-points): 10 s (bands at 3 k-points) and 19 s (bands at 26 k-points) on 16 vCPUs (AMD EPYC).", "Together these used 22 vCPU-minutes."]}}